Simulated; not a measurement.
{"material": "amorphous SiO₂/largely crystalline HfO₂ with an oxide layer of 75% Gd and 25% Sr", "family": "dipole layers between amorphous silica and largely crystalline hafnia", "design": {"dopant": "Sr", "codopant": "Gd", "share": 75}, "added_cations_1e14_per_cm2": {"Gd": 5.44, "Sr": 1.81}, "method": "Learned potentials made this structure. NEP89 quenched the two films, and PET-MAD relaxed them, and then, with every mass set to 25 u, melted the middle of the stack at 5000 K, held it at 3200 K for 4.5 ps, cooled it to 1400 K in 9 ps and then to 100 K, and relaxed it. r²SCAN in VASP at 420 eV (PAW, Γ point, dipole correction) then relaxed it for up to 12 steps, towards 0.12 eV/Å. Atoms tagged 0 stayed where the potentials put them, and those tagged 2 moved as one body. A threshold shift is the vacuum step of a blank, which is the same stack with a layer of HfO₂, less this stack's. The learned potential is poor for open 4f shells, so it melted Y in place of Gd, and only the DFT relaxation tells the two apart. There Gd is trivalent, with its 4f electrons held in the core, so their levels are left out of the gap. Our DFT code has no PAW file of Eu, Gd or Yb with 4f in the core, so VASP calculated these cells. The undoped ones are our DFT code's.", "check_against_measurements": "This method missed its check: for six elements, differences between mean shifts were 0.32 V off, where 0.25 was allowed and predicting no change gives 0.44. That supports a large change's direction, and not its size. The other quantities are unchecked. Measured with Gd alone, in other stacks: about −0.35 V from a cap of unknown dose, though +0.11 V without the gate's silicon overlayer (Caraveo-Frescas et al., Applied Physics Letters, 2012). Measured with Sr alone, in other stacks: the most negative of five caps of unknown dose (Kirsch et al., Applied Physics Letters, 2008), whose shifts were 0.25 to 0.6 V in size (Sivasubramani et al., VLSI Symposium 2007).", "limits": "There is no silicon channel, gate metal or fixed charge, and the layer was put at the interface by hand. The potentials have no explicit long-range electrostatics. PET-MAD's energies favour large dipoles more than r²SCAN's do, so it probably exaggerates differences between layers. The slab's free faces can set its gap. The melt's height is fixed by an assumed volume for each oxide, which the added thickness mostly repeats.", "note": "This is one small glass. Its step scatters from glass to glass by 0.6 to 1.2 V, depending on the layer, so only the mean of many is a prediction. A state's shares are of its weight inside VASP's PAW spheres, and another division would give other shares.", "zero_of_the_shifts": "The blank only adds HfO₂ to HfO₂, which should shift nothing, yet its vacuum step lies 0.26 ± 0.05 V from that of the stack with no layer, for an unknown cause. So the zero of these shifts is unsure by about that much, and those from the blank were mostly more negative than the measured ones.", "threshold_shift_of_all_cells_V": {"mean": -0.618, "standard_error": 0.074, "cells": 128, "mean_from_the_stack_with_no_layer": -0.353}, "r2SCAN": {"vacuum_step_hafnia_less_silica_eV": -1.103, "slab_gap_eV": 4.256, "highest_filled_state_shares": {"O": 0.88, "Si": 0.0, "Hf": 0.01, "Gd": 0.09, "Sr": 0.01}, "lowest_empty_state_shares": {"O": 0.14, "Si": 0.0, "Hf": 0.86, "Gd": 0.0, "Sr": 0.0}, "threshold_shift_V": -0.32, "largest_force_left_eV_per_angstrom": 0.195, "dopants": {"Gd": {"effective_coordination_number": 5.1, "oxygen_bond_angstrom": 2.293, "share_of_its_oxygens_on_Si": 0.57, "share_of_its_oxygens_on_Hf": 0.43}, "Sr": {"effective_coordination_number": 4.65, "oxygen_bond_angstrom": 2.536, "share_of_its_oxygens_on_Si": 0.56, "share_of_its_oxygens_on_Hf": 0.44}}, "Si_O_Si_bridges": 42, "oxygens_on_one_Si": 12, "O_O_bonds": 0}, "structure_from_the_learned_potentials": {"cell_angstrom": [10.5, 10.5, 29.0], "elements": "O O Si O O O O O O Si Si O Si Si Si O O O Si O O O Si O O O Si Si O O Si O O O Si O Si O O Si O O O O O Si O Si O Si Si O O Si Si Si O O O O O Si O O O O Si Si O O O O Hf Hf O Hf O O Hf O Hf O O Hf Hf O Hf O Hf O O O O O O Hf O O O O O Hf O Hf O O Hf Hf O O Hf O O O O O O O O O Hf O O O O Hf O O Hf Hf Hf O O Hf O Hf Hf O O O O O Hf O O Gd O Sr O Gd Sr O O Gd Gd O Gd O O O O O Gd", "tags": "1000010001111101010001000001111010010001110111011001110010010001001010101112121211112221212222111111221111212121222121221211221211112222222211221111111111111111111", "positions_angstrom": [[5.381, 4.605, 10.156], [2.27, 1.735, 8.392], [4.449, 5.534, 6.194], [8.019, 7.15, 5.201], [8.524, 3.012, 6.426], [10.244, 5.359, 10.496], [5.318, 6.712, 5.453], [0.569, 9.319, 8.642], [6.514, 10.289, 7.692], [2.76, 0.756, 9.605], [3.215, 5.361, 12.113], [5.754, 8.878, 9.739], [1.799, 0.643, 12.53], [4.839, 1.307, 15.839], [6.81, 8.898, 8.509], [8.769, 2.629, 13.734], [5.598, 1.404, 5.829], [8.332, 9.023, 9.123], [6.651, 0.181, 6.094], [6.735, 7.722, 7.399], [9.37, 0.597, 7.845], [4.97, 2.285, 14.575], [8.494, 4.187, 7.539], [1.124, 5.967, 8.317], [9.398, 8.479, 6.892], [2.342, 7.92, 7.17], [1.857, 1.486, 6.804], [10.163, 3.728, 10.073], [3.951, 1.643, 10.264], [2.609, 5.941, 13.48], [9.662, 1.949, 12.575], [7.057, 4.287, 8.239], [3.338, 3.729, 12.059], [2.818, 5.676, 6.1], [5.484, 4.293, 8.584], [3.353, 1.217, 12.715], [4.62, 2.615, 6.326], [8.17, 0.663, 5.657], [8.886, 5.684, 7.122], [6.111, 8.437, 11.267], [6.284, 1.498, 16.61], [7.154, 4.708, 12.189], [1.88, 10.378, 6.572], [4.985, 8.609, 12.448], [0.778, 1.883, 12.901], [1.272, 5.367, 9.819], [4.791, 5.529, 7.789], [4.114, 2.336, 11.722], [5.657, 2.223, 12.127], [1.972, 9.331, 7.805], [1.638, 6.504, 6.85], [9.519, 2.747, 11.148], [1.64, 9.993, 13.64], [6.1, 5.491, 11.344], [9.27, 1.555, 6.522], [6.573, 7.714, 5.78], [2.446, 5.941, 10.781], [0.367, 1.914, 6.245], [4.869, 4.063, 5.594], [9.26, 0.402, 12.361], [4.868, 2.918, 7.928], [9.285, 6.987, 6.24], [3.149, 9.836, 8.797], [6.695, 6.954, 11.008], [9.59, 3.572, 8.567], [6.321, 9.27, 5.307], [8.397, 9.656, 12.958], [9.541, 9.507, 8.148], [1.771, 0.39, 10.886], [3.066, 2.214, 6.007], [1.31, 3.718, 9.863], [0.346, 6.641, 5.849], [5.185, 4.679, 19.585], [8.289, 4.637, 19.452], [10.285, 0.412, 20.081], [3.196, 0.662, 22.261], [6.583, 0.477, 20.203], [8.446, 9.754, 21.782], [5.012, 9.449, 19.757], [6.695, 7.349, 23.796], [10.281, 1.542, 18.342], [9.559, 3.417, 18.232], [10.194, 5.452, 20.018], [6.422, 1.93, 18.678], [10.196, 5.91, 22.273], [3.192, 4.536, 23.746], [8.449, 3.245, 23.369], [6.681, 8.578, 19.294], [4.947, 8.497, 23.367], [6.281, 7.609, 15.821], [1.447, 7.026, 21.98], [4.945, 1.781, 21.976], [4.946, 7.028, 21.978], [3.194, 9.786, 23.729], [4.9, 0.259, 18.258], [8.306, 9.752, 19.592], [1.519, 10.459, 18.077], [10.497, 1.286, 16.369], [8.622, 9.123, 17.589], [9.905, 8.455, 19.705], [10.194, 7.348, 23.795], [3.196, 5.909, 22.273], [3.105, 0.278, 20.198], [1.444, 4.588, 19.496], [4.455, 2.82, 19.029], [2.078, 5.12, 17.676], [6.695, 5.912, 22.27], [3.128, 1.398, 18.537], [10.2, 2.096, 23.789], [5.166, 5.228, 15.128], [8.446, 8.5, 23.367], [4.906, 5.996, 17.994], [8.451, 4.504, 21.79], [1.45, 1.78, 21.971], [1.442, 9.752, 21.782], [6.931, 3.206, 20.13], [6.698, 9.792, 23.739], [3.389, 8.341, 19.334], [4.951, 9.753, 21.783], [10.201, 4.538, 23.747], [1.38, 9.238, 19.71], [3.196, 2.092, 23.796], [6.741, 5.813, 20.175], [3.1, 7.72, 16.049], [4.942, 4.502, 21.79], [4.945, 3.245, 23.371], [8.392, 6.09, 17.836], [6.696, 4.539, 23.741], [3.076, 6.894, 17.834], [6.562, 5.71, 16.614], [9.796, 7.533, 17.808], [3.204, 5.468, 20.079], [8.445, 7.029, 21.978], [10.198, 0.661, 22.263], [6.696, 2.099, 23.792], [1.446, 8.496, 23.367], [6.696, 0.663, 22.264], [3.198, 7.346, 23.799], [10.195, 9.79, 23.738], [8.447, 1.78, 21.976], [7.464, 10.236, 14.213], [1.526, 2.613, 19.03], [1.449, 3.245, 23.369], [1.446, 4.501, 21.787], [7.792, 4.644, 15.45], [6.619, 3.636, 13.904], [0.516, 4.568, 15.103], [2.799, 4.026, 15.334], [9.165, 8.342, 13.274], [5.507, 0.236, 13.175], [0.169, 6.675, 13.966], [0.087, 8.093, 16.047], [7.183, 9.554, 11.803], [1.219, 9.886, 15.803], [6.938, 9.625, 16.256], [8.281, 1.013, 18.428], [9.549, 3.368, 15.75], [1.244, 7.546, 18.501], [3.373, 1.65, 16.504], [4.76, 5.886, 12.241], [6.618, 4.085, 17.971], [4.884, 10.259, 15.269], [4.501, 7.224, 14.415]]}, "structure_after_r2SCAN": {"cell_angstrom": [10.5, 10.5, 29.0], "elements": "O O Si O O O O O O Si Si O Si Si Si O O O Si O O O Si O O O Si Si O O Si O O O Si O Si O O Si O O O O O Si O Si O Si Si O O Si Si Si O O O O O Si O O O O Si Si O O O O Hf Hf O Hf O O Hf O Hf O O Hf Hf O Hf O Hf O O O O O O Hf O O O O O Hf O Hf O O Hf Hf O O Hf O O O O O O O O O Hf O O O O Hf O O Hf Hf Hf O O Hf O Hf Hf O O O O O Hf O O Gd O Sr O Gd Sr O O Gd Gd O Gd O O O O O Gd", "tags": "1000010001111101010001000001111010010001110111011001110010010001001010101112121211112221212222111111221111212121222121221211221211112222222211221111111111111111111", "positions_angstrom": [[5.373, 4.492, 10.157], [2.27, 1.735, 8.392], [4.449, 5.534, 6.194], [8.019, 7.15, 5.201], [8.524, 3.012, 6.426], [10.375, 5.261, 10.558], [5.318, 6.712, 5.453], [0.569, 9.319, 8.642], [6.514, 10.289, 7.692], [2.792, 0.748, 9.582], [3.362, 5.232, 12.093], [5.782, 8.854, 9.753], [1.965, 0.49, 12.503], [5.126, 0.982, 15.722], [6.81, 8.898, 8.509], [8.872, 2.342, 13.584], [5.598, 1.404, 5.829], [8.333, 9.018, 9.114], [6.651, 0.181, 6.094], [6.735, 7.722, 7.399], [9.37, 0.597, 7.845], [5.259, 1.971, 14.461], [8.494, 4.187, 7.539], [1.124, 5.967, 8.317], [9.398, 8.479, 6.892], [2.342, 7.92, 7.17], [1.857, 1.486, 6.804], [10.265, 3.655, 10.034], [4.015, 1.599, 10.202], [2.748, 5.784, 13.459], [9.832, 1.71, 12.455], [7.057, 4.287, 8.239], [3.473, 3.594, 12.065], [2.818, 5.676, 6.1], [5.484, 4.293, 8.584], [3.515, 1.071, 12.662], [4.62, 2.615, 6.326], [8.17, 0.663, 5.657], [8.886, 5.684, 7.122], [6.233, 8.267, 11.204], [6.575, 1.194, 16.475], [7.35, 4.583, 12.023], [1.88, 10.378, 6.572], [5.148, 8.435, 12.403], [0.916, 1.698, 12.898], [1.372, 5.318, 9.798], [4.791, 5.529, 7.789], [4.249, 2.206, 11.679], [5.809, 2.09, 11.997], [1.972, 9.331, 7.805], [1.638, 6.504, 6.85], [9.726, 2.573, 11.066], [1.846, 9.791, 13.549], [6.216, 5.352, 11.273], [9.27, 1.555, 6.522], [6.573, 7.714, 5.78], [2.593, 5.814, 10.748], [0.367, 1.914, 6.245], [4.869, 4.063, 5.594], [9.463, 0.164, 12.188], [4.868, 2.918, 7.928], [9.285, 6.987, 6.24], [3.149, 9.836, 8.797], [6.754, 6.795, 10.806], [9.59, 3.572, 8.567], [6.321, 9.27, 5.307], [8.665, 9.399, 12.853], [9.541, 9.507, 8.148], [1.841, 0.338, 10.86], [3.066, 2.214, 6.007], [1.398, 3.674, 9.741], [0.346, 6.641, 5.849], [5.519, 4.225, 19.413], [8.621, 4.202, 19.286], [10.602, -0.035, 19.888], [3.544, 0.184, 22.058], [6.924, 0.017, 20.018], [8.794, 9.275, 21.579], [5.353, 9.041, 19.544], [7.043, 6.87, 23.592], [10.597, 1.091, 18.155], [9.858, 2.95, 18.106], [10.541, 5.006, 19.828], [6.746, 1.505, 18.53], [10.544, 5.431, 22.069], [3.54, 4.057, 23.543], [8.798, 2.766, 23.166], [7.012, 8.232, 18.908], [5.296, 8.018, 23.163], [6.605, 7.305, 15.788], [1.796, 6.547, 21.777], [5.293, 1.302, 21.772], [5.295, 6.549, 21.774], [3.542, 9.308, 23.526], [5.219, -0.148, 18.059], [8.671, 9.301, 19.396], [1.851, 10.046, 17.917], [10.744, 0.828, 16.216], [9.133, 8.717, 17.416], [10.247, 8.006, 19.565], [10.543, 6.869, 23.592], [3.544, 5.43, 22.069], [3.467, -0.164, 20.009], [1.776, 4.122, 19.326], [4.787, 2.378, 18.878], [2.381, 4.716, 17.528], [7.043, 5.434, 22.066], [3.44, 0.982, 18.37], [10.548, 1.617, 23.586], [5.442, 4.967, 15.055], [8.794, 8.021, 23.164], [5.222, 5.579, 17.87], [8.799, 4.026, 21.586], [1.798, 1.301, 21.767], [1.79, 9.273, 21.579], [7.255, 2.775, 19.952], [7.046, 9.313, 23.535], [3.736, 7.908, 19.209], [5.3, 9.274, 21.58], [10.549, 4.059, 23.544], [1.711, 8.813, 19.538], [3.544, 1.614, 23.592], [7.073, 5.37, 19.999], [3.392, 7.457, 16.049], [5.29, 4.023, 21.587], [5.294, 2.766, 23.168], [8.708, 5.667, 17.728], [7.045, 4.06, 23.537], [3.406, 6.474, 17.75], [6.869, 5.398, 16.522], [10.162, 7.044, 17.679], [3.532, 5.02, 19.894], [8.793, 6.55, 21.775], [10.546, 0.182, 22.059], [7.044, 1.62, 23.588], [1.794, 8.017, 23.164], [7.044, 0.184, 22.061], [3.547, 6.867, 23.595], [10.544, 9.311, 23.534], [8.796, 1.301, 21.773], [7.776, 9.97, 14.134], [1.836, 2.17, 18.845], [1.797, 2.766, 23.165], [1.794, 4.022, 21.584], [8.096, 4.423, 15.296], [6.816, 3.468, 13.772], [0.732, 4.108, 14.938], [3.025, 3.699, 15.174], [9.474, 8.1, 13.14], [5.792, 0.06, 13.07], [0.193, 6.166, 13.781], [0.39, 7.46, 15.882], [7.407, 9.264, 11.749], [1.462, 9.334, 15.675], [7.312, 9.333, 16.239], [8.571, 0.54, 18.21], [9.74, 2.946, 15.633], [1.589, 7.139, 18.358], [3.675, 1.339, 16.384], [4.929, 5.724, 12.25], [6.951, 3.69, 17.813], [5.176, 9.942, 15.134], [4.792, 7.048, 14.402]]}, "run_times": ["melt and quench of 2 cells with the learned potential PET-MAD, 64 runs (163 atoms): 2,127 to 6,183 s each on 4 vCPUs (AMD EPYC, Intel Xeon).", "r²SCAN relaxation in VASP, 128 runs (163 atoms): 764 to 6,133 s each on 16 vCPUs (AMD EPYC, Intel Xeon).", "HSE06 single point in VASP, 4 runs (163 atoms): 1,410 to 1,821 s each on 16 vCPUs (AMD EPYC, Intel Xeon)."]}